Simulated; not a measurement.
{"formula": "ZnRuTeO6", "space_group": "P4_2nm", "property": "band gap and magnetic moments under pressure", "method": {"name": "r²SCAN, from cells of slightly less and more volume with the shape and atoms relaxed, at 0 K", "program": "dft", "known_error": "In our tests of r²SCAN on nine mostly stiff crystals without moments, the gap's dE/d ln V was on average 1.0 eV from the measured one and its dE/dP 7 meV per GPa, though a soft crystal's error per GPa can be many times that, and those tests say nothing of a magnet's slopes."}, "notes": ["The slopes leave out spin–orbit coupling, which can change them.", "The remaining notes are on the crystal's structure and ground state.", "The magnetic orders were compared without spin–orbit coupling, which is strong on Ru, and can change which is lowest.", "r²SCAN can choose the wrong magnetic order, or give one to a crystal that really has none."], "caution": "Some of these results are doubtful; see the notes after them.", "values": {"gap_slope_with_pressure_meV_per_GPa": -3.6, "gap_slope_with_log_volume_eV": 0.74, "least_direct_gap_slope_with_log_volume_eV": 0.5, "log_moment_slope_with_log_volume": 0.26, "hydrostatic_bulk_modulus_GPa": 203}, "structure": {"cell": {"a": 4.601, "c": 9.289}, "sites": [["Zn", "2a", 0, 0, 0], ["Ru", "2a", 0, 0, 0.3343], ["Te", "2a", 0, 0, 0.6668], ["O", "4c", 0.1886, 0.1886, 0.4999], ["O", "4c", 0.198, 0.198, 0.8246], ["O", "4c", 0.2016, 0.2016, 0.168]], "relaxed_in": "r²SCAN", "starting_structure": "a calculated one from the Alexandria database"}, "ground_state": {"method": "r²SCAN", "program": "dft", "energy_above_hull_meV_per_atom": 0, "band_gap_eV": 0.84, "band_gap_with_spin_orbit_eV": 0.83, "magnetic_order": "antiferromagnetic"}, "notes_on_the_results": {"notes": ["With 2% less and more volume (steps of 0.02 in ln V), and the shape and atoms relaxed, in the same magnetic order, the pressure changes by +4.27 and −3.86 GPa, which is a bulk modulus of 203 GPa. Each 1% of volume changes a by 0.40% and c by 0.20%.", "The r²SCAN gap changes by −15 meV when squeezed and by +14 meV when stretched, so dE/d ln V is 0.74 eV and dE/dP is −3.6 meV per GPa.", "The least direct gap changes by −10 meV when squeezed and by +10 meV when stretched, so its dE/d ln V is 0.50 eV and its dE/dP is −2.5 meV per GPa.", "The integral of the spin density's size, which is 0.23 μB per atom, changes by −0.50% when squeezed and by +0.54% when stretched, so d ln m/d ln V is 0.26.", "A slope of under 1 eV in the volume is within the method's error, so even its sign is unsure.", "The remaining notes are on the crystal's structure and ground state.", "Without a U, the gap in r²SCAN of a compound with moments on an open d shell can be several times too narrow."]}, "run_times": {"this_property": ["r²SCAN relaxation in a fixed cell, 5 runs (36 atoms, 100 k-points, spin-polarised): from 79 s (4 steps) to 2.1 min (5 steps) on 16 vCPUs (AMD EPYC), summing to 8.3 min.", "r²SCAN single point with band energies, 3 runs (36 atoms, 100 k-points, bands at 35 k-points, spin-polarised): 48 to 58 s each on 16 vCPUs (AMD EPYC), summing to 2.6 min.", "Together these used 2.9 vCPU-hours."]}}